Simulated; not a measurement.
{"formula": "Ga2AlN3", "space_group": "Imm2", "property": "point defect", "of": {"defect": "Al vacancy"}, "method": {"name": "HSE06 supercell at one k-point, with the atoms held where r²SCAN left them after a search in PBEsol, and corrected for its size", "program": "VASP 6.6.1, with our DFT code for the band gap and the permittivities, and pydefect 0.10.1 for the correction", "known_error": "This sort of defect wasn't checked systematically, but donors' levels deeper than 0.1 eV were 0.3 eV from measured ones on average, and anion vacancies' 0.5 eV; it binds localised holes less deeply than our study in r²SCAN, by up to 2 eV in the widest gaps."}, "notes": ["At a charge of −1 or above, the vacancy's holes can bond the anions around it in many ways. So further starting structures brought those anions together, or moved one towards the empty site. The most promising new structures, if any, were also relaxed in r²SCAN, and count where it finds them clearly lower. A still lower one isn't ruled out.", "The remaining notes are on the crystal's structure and ground state.", "The gap in r²SCAN is typically 20 to 30% too narrow, by our tests."], "caution": "Some of these results are doubtful; see the notes after them.", "structure": {"cell": {"a": 3.151, "b": 9.453, "c": 4.451}, "sites": [["Ga", "4d", 0, 0.3341, 0], ["Al", "2a", 0, 0, 0.0011], ["N", "2b", 0, 0.5, 0.7377], ["N", "4d", 0, 0.1627, 0.7565]], "relaxed_in": "r²SCAN", "starting_structure": "a calculated one from the Alexandria database"}, "values": {"host_band_gap_eV": 3.77, "stable_charges": null, "transition_levels": [{"charges": "+3/0", "above_valence_band_eV": null, "below_conduction_band_eV": null}, {"charges": "0/-1", "above_valence_band_eV": 1.78, "below_conduction_band_eV": 1.99}, {"charges": "-1/-2", "above_valence_band_eV": 2.16, "below_conduction_band_eV": 1.6}, {"charges": "-2/-3", "above_valence_band_eV": 2.77, "below_conduction_band_eV": 0.99}]}, "ground_state": {"method": "r²SCAN", "program": "our DFT code", "energy_above_hull_meV_per_atom": 13, "magnetic_order": "none"}, "notes_on_the_results": {"notes": ["Charges from +3 to −3 were calculated, in a supercell of 72 atoms whose images lie 9.5 Å apart. There, at one mean-value k-point, away from Γ, VASP relaxed 47 defect structures with PBEsol, and then, with r²SCAN, the best at each charge that the defect held. A relaxation stops, often at its first step in the second functional, once it is predicted to gain under 4 meV more in the first or 8 meV in the second, and that gain is counted. One that runs out of steps may have up to 50 meV left. The size correction (after Kumagai and Oba) uses a static permittivity of 9.2.", "VASP then ran HSE06 on eight of the defect's structures and on the perfect cell, with the atoms held. Those are the states that were stable in r²SCAN or might become so, and the hybrid hasn't tested any other charge. The valence-band top is the perfect cell's highest level, moved by r²SCAN's step from its k-point to the true top, and the gap of 3.8 eV is HSE06's by our DFT code.", "The study in r²SCAN has these doubts. The closed shell at a charge of +1 came out unstable beside a stable open one, from whose structure it wasn't started. So a lower form or spin of it may have been missed, and its energy and levels aren't settled. The hybrid ran only on its structures, so a level beside a charge of +1 isn't settled here either.", "As the Fermi level rises through the gap, the defect's charge seems to go from +3 to 0, then −1, then −2, then −3. (+3/0) isn't settled, and came out 1.07 eV above the valence-band top and 2.70 eV below the conduction-band bottom. It takes more than one electron at once (negative U), and there the charge +2 lies 0.02 eV higher and +1 lies 0.21 eV higher. (0/−1) lies 1.78 eV above the valence-band top and 1.99 eV below the conduction-band bottom. (−1/−2) lies 2.16 eV above the valence-band top and 1.60 eV below the conduction-band bottom. (−2/−3) lies 2.77 eV above the valence-band top and 0.99 eV below the conduction-band bottom.", "Counting from the valence-band top, the study from r²SCAN's energies, in the same gap, has (+3/0) at 0.88 eV; (0/−1) at 1.85 eV; (−1/−2) unsettled at 2.19 eV; (−2/−3) at 2.97 eV. That study's energy at a charge of −2 isn't plain r²SCAN's, whose self-interaction tends to spread a carrier. The trapped hole's energy is taken from its orbital, as calculated in the same structure without that carrier. Not all of that study's levels are settled.", "At a charge of −3, its 4 nearest N (at first 1.89 Å away) move about 0.2 Å outwards. At a charge of −2, with one unpaired electron and 61% of the atoms' spin on one N, its 4 nearest N (at first 1.89 Å away) move about 0.2 Å outwards. At a charge of −1, with two unpaired electrons and 71% of the atoms' spin on two N, its 4 nearest N (at first 1.89 Å away) move about 0.25 Å outwards. At a charge of 0, with three unpaired electrons and 82% of the atoms' spin on four N, its 4 nearest N (at first 1.89 Å away) move about 0.2 Å outwards. At a charge of +3, one N atom nearby moves 2.0 Å, into the empty site, and then has 3 N at 1.53 Å.", "With self-interaction taken out, the study in r²SCAN traps a hole 2.97 eV from the valence-band top, at a charge of −2. Methods can differ by half an eV or more on such a carrier, even on one structure.", "Each charge's spin was chosen at a k-point that splits degenerate levels, and in PBEsol unless another came close there, so a higher one may be the true one. At a charge of +3 it has in effect become N on Al's site beside a vacancy of N. No barrier to that change was calculated, so a plain vacancy may persist, with other levels. Only the nearest neighbours are listed, so longer bonds may be left out.", "HSE06 often makes so wide a gap too narrow, by a few tenths of an eV or, in the widest, by over 2 eV, so levels may lie further from one edge or both than is given, and one just inside the true gap may be missed."]}, "run_times": {"this_property": ["Our DFT code, r²SCAN single point (6 atoms, 135 k-points): 6 s on 4 vCPUs (Intel Xeon Platinum 8488C).", "Our DFT code, HSE06 single point (6 atoms, 135 k-points): 12 s on 16 vCPUs (AMD EPYC).", "Our DFT code, r²SCAN single point with band energies (6 atoms, 243 k-points, bands at 4 k-points): 9 s on 4 vCPUs (Intel Xeon Platinum 8175M).", "Our DFT code, r²SCAN DFPT Γ-point phonons, permittivity and Born charges with their ground state (6 atoms, 240 k-points, further k-points of its own for the field's response): 40 s on 4 vCPUs (Intel Xeon 6975P-C).", "pydefect, finite-size charge corrections, 61 runs: 2 to 4 s each on 4 vCPUs, summing to 2.2 min.", "Its runs, timed or not, include those on the perfect crystal, and the semilocal search for the defect's structures."]}}